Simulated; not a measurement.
{"formula": "NaBaCrH6", "space_group": "F-43m", "property": "Bader charges", "method": {"name": "r²SCAN, with Bader's analysis of the density", "program": "our DFT code", "known_error": "In our tests on over 100 crystals, our DFT code's and VASP's mean charges of an element differed by 0.01 e in the median, and by about 0.3 e at most, in perchlorates, where our DFT code's match a calculation with all the electrons."}, "notes": ["A Bader charge is not an oxidation state: in a salt it's usually smaller, and in an alloy it also counts how the atoms share the space.", "Our own script averages the atoms' charges, and gives any maximum of the density on a bond between two like atoms of a non-metal or metalloid to those atoms.", "The remaining notes are on the crystal's structure and ground state.", "r²SCAN can choose the wrong magnetic order, or give one to a crystal that really has none."], "caution": "The crystal's structure or ground state is in some doubt; see the notes after the results.", "structure": {"cell": {"a": 7.803}, "sites": [["Na", "4a", 0, 0, 0], ["Ba", "4b", 0.5, 0.5, 0.5], ["Cr", "4c", 0.25, 0.25, 0.25], ["H", "24g", 0.0292, 0.25, 0.25]], "relaxed_in": "r²SCAN", "starting_structure": "a calculated one, made by putting other elements into a structure from the Materials Project or the Crystallography Open Database and relaxing it with the learned potential PET-OMat"}, "values": {"mean_charges_e": {"Na": 0.88, "Ba": 1.47, "Cr": 1.2, "H": -0.59}, "mean_basin_volumes_Å3": {"Na": 10.5, "Ba": 26.0, "Cr": 10.9, "H": 11.9}}, "ground_state": {"method": "r²SCAN", "program": "our DFT code", "energy_above_hull_meV_per_atom": 0, "magnetic_order": "antiferromagnetic"}, "notes_on_the_results": {"notes": ["The remaining notes are on the crystal's structure and ground state.", "Without a U, the gap in r²SCAN of a compound with moments on an open d shell can be several times too narrow."]}, "run_times": {"this_property": ["Our DFT code, r²SCAN single point with Bader charges (18 atoms, 216 k-points, spin-polarised): 10 s on 16 vCPUs (AMD EPYC)."]}}